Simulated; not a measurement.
{"formula": "LaLuO3", "space_group": "R-3", "property": "refractive index and optical absorption", "method": {"name": "r²SCAN by independent particles, moved to HSE06's gap, without excitons, local fields, phonons or spin–orbit coupling", "program": "dft", "known_error": "In our tests on 54 crystals with direct gaps over 1.2 eV, it missed the refractive index measured below the gap by 3% on average, while Abbe numbers were about a quarter too high, and absorption near the edge was often only half the measured."}, "notes": ["r²SCAN misplaces the f levels of La, so the transitions from or to them are unreliable.", "r²SCAN puts lutetium's filled 4f level too high, so it may form the valence top here or mix into it, where a real crystal's doesn't.", "The remaining notes are on the crystal's structure and ground state.", "The gap in r²SCAN is typically 20 to 30% too narrow, by our tests."], "caution": "Some of these results are doubtful; see the notes after them.", "structure": {"cell": {"a": 5.89, "c": 15.474}, "sites": [["La", "6c", 0, 0, 0.1321], ["Lu", "6c", 0, 0, 0.3516], ["O", "18f", 0.0273, 0.3038, 0.2538]], "relaxed_in": "r²SCAN", "starting_structure": "a calculated one from the Open Quantum Materials Database"}, "values": {"refractive_index_at_long_wavelengths": 1.97, "electronic_permittivity": 3.9, "refractive_index_at_589_nm": 2.01, "refractive_index_at_589_nm_by_polarisation": {"across c": 2.02, "along c": 1.99}, "birefringence_at_long_wavelengths": 0.034, "birefringence_at_589_nm": 0.035, "abbe_number": 41, "onset_of_direct_absorption_at_1_per_μm_eV": 5.82, "onset_above_band_gap_eV": 0.45, "onset_of_direct_absorption_at_10_per_μm_eV": 6.11, "direct_absorption_at_589_nm_per_μm": 0, "efficiency_of_an_ideal_solar_cell_0.5_μm_thick_by_direct_absorption_percent": 0.0}, "ground_state": {"method": "r²SCAN", "program": "dft", "energy_above_hull_meV_per_atom": 74, "magnetic_order": "none"}, "notes_on_the_results": {"notes": ["Every transition is moved up by 1.16 eV, which makes the least direct gap 5.82 eV, as in HSE06. The band gap in HSE06 is 5.37 eV, and without phonons nothing is absorbed between the two.", "The transition across r²SCAN's least direct gap, at Γ, is allowed: its Kane energy 2|p|²/m is 3.03 eV, as a mean over polarisations (2.5 across c and 4.1 along c). That is summed over the 3 transitions within about 0.03 eV of the lowest.", "Up to 13 eV, the mean ε₂, smoothed by 0.1 eV, has peaks of 4.3 at 7.2 eV and 5.0 at 10.6 eV.", "Spin–orbit coupling, which is left out, narrows the band gap by 0.09 eV, and may move the onsets by as much.", "The onsets share the error of HSE06's gap. In our tests on crystals other than halides to which it gave 4 to 6 eV, HSE06 missed 14 measured band gaps by 0.4 eV on average, nearly always too narrow, and 28 edges of absorption by as much, either way.", "The remaining notes are on the crystal's structure and ground state.", "The crystal lies 74 meV per atom above another structure of this formula, one from the Materials Project in space group Pnma."]}, "run_times": {"this_property": ["HSE06 single point with band energies (10 atoms, 50 k-points, bands at 5 k-points): 17 s on 16 vCPUs (AMD EPYC).", "r²SCAN single point with independent-particle optics (10 atoms, 5×5×5 k-mesh, 121 bands, k·p interpolation between the k-points): 66 s on 4 vCPUs (AMD EPYC).", "r²SCAN single point with independent-particle optics (10 atoms, 5×5×5 k-mesh, 1 k-point for the optics, 55 empty bands): 11 s on 4 vCPUs (AMD EPYC).", "Together these used 9.7 vCPU-minutes."]}}